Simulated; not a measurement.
{"formula": "YTaO4", "space_group": "C2/c", "property": "point defect", "of": {"defect": "Y vacancy"}, "method": {"name": "HSE06 supercell at one k-point, with the atoms held where r²SCAN left them after a search in PBEsol, and corrected for its size", "program": "VASP 6.6.1, with our DFT code for the band gap and the permittivities, and pydefect 0.10.1 for the correction", "known_error": "This sort of defect wasn't checked systematically, but donors' levels deeper than 0.1 eV were 0.3 eV from measured ones on average, and anion vacancies' 0.5 eV; it binds localised holes less deeply than our study in r²SCAN, by up to 2 eV in the widest gaps."}, "notes": ["Charges from +3 to −3 were calculated, in a supercell of 60 atoms whose images lie 9.8 Å apart. There, at one mean-value k-point, away from Γ, VASP relaxed 59 defect structures with PBEsol, and then, with r²SCAN, the best at each charge that the defect held. A relaxation stops, often at its first step in the second functional, once it is predicted to gain under 4 meV more in the first or 8 meV in the second, and that gain is counted. One that runs out of steps may have up to 50 meV left. The size correction (after Kumagai and Oba) uses a static permittivity of 13 to 29 by axis.", "VASP then ran HSE06 on six of the defect's structures and on the perfect cell, with the atoms held. Those are the states that were stable in r²SCAN or might become so, and the hybrid hasn't tested any other charge. The valence-band top is the perfect cell's highest level, moved by r²SCAN's step from its k-point to the true top, and the gap of 5.7 eV is HSE06's by our DFT code. These values leave out spin–orbit coupling, which hardly changes the ground state's gap.", "At a charge of −1 or above, the vacancy's holes can bond the anions around it in many ways. So further starting structures brought those anions together, or moved one towards the empty site. The most promising new structures, if any, were also relaxed in r²SCAN, and count where it finds them clearly lower. A still lower one isn't ruled out.", "Only the nearest neighbours are listed, so longer bonds may be left out.", "In such a compound of Ta, HSE06's gap may be too wide as well as too narrow, and the levels' depths err with it.", "The remaining notes are on the crystal's structure and ground state.", "In a wide-gap oxide of Ti, V, Nb, Ta, Mo or W, the gap in r²SCAN is typically 0 to 15% below the measured edge of absorption, by our tests."], "caution": "Some of these results are doubtful; see the notes after them.", "values": {"host_band_gap_eV": 5.71, "stable_charges": null, "transition_levels": [{"charges": "+2/+1", "above_valence_band_eV": null, "below_conduction_band_eV": null}, {"charges": "+1/-3", "above_valence_band_eV": null, "below_conduction_band_eV": null}]}, "structure": {"cell": {"a": 6.99, "b": 10.966, "c": 5.06, "beta": 130.65}, "sites": [["Y", "4e", 0, 0.1314, 0.25], ["Ta", "4e", 0, 0.6018, 0.25], ["O", "8f", 0.1575, 0.2903, 0.6607], ["O", "8f", 0.2426, 0.4686, 0.2118]], "relaxed_in": "r²SCAN", "starting_structure": "a calculated one from the Materials Project"}, "ground_state": {"method": "r²SCAN", "program": "our DFT code", "energy_above_hull_meV_per_atom": 0, "magnetic_order": "none"}, "notes_on_the_results": {"notes": ["As the Fermi level rises through the gap, the defect's charge seems to go from +2 to +1, then −3. (+2/+1) isn't settled, and came out 1.34 eV above the valence-band top and 4.38 eV below the conduction-band bottom. (+1/−3) isn't settled: at a charge of 0, its hole might trap itself in so polar a crystal, and no distortion that would trap it was calculated. The charge of +1 may not be stable at all, since the state at a charge of 0 may lie lower.", "Counting from the valence-band top, the study from r²SCAN's energies, in the same gap, has (+2/−2) unsettled at 1.34 eV; (−2/−3) at 1.38 eV. That study's energy at a charge of −2 isn't plain r²SCAN's, whose self-interaction tends to spread a carrier. The trapped hole's energy is taken from its orbital, as calculated in the same structure without that carrier. Not all of that study's levels are settled.", "At a charge of −3, its 8 nearest O (at first 2.29 to 2.45 Å away) move about 0.15 Å outwards. At a charge of +1, one O atom nearby moves 2.3 Å, into the empty site, and then has 2 O at 1.45 to 1.48 Å. At a charge of +2, with one unpaired electron and 76% of the atoms' spin on two O, one O atom nearby moves 2.4 Å, into the empty site, and then has 2 O at 1.36 to 1.39 Å.", "At a charge of +2, HSE06 leaves a force of 2.1 eV/Å, net of any in the perfect cell, on an atom, so that state might gain up to some tenths of an eV by relaxing. With self-interaction taken out, the study in r²SCAN traps a hole 1.38 eV from the valence-band top, at a charge of −2. Methods can differ by half an eV or more on such a carrier, even on one structure.", "These further numbers aren't settled. By HSE06's own states, at +3, +2, +1, −1, −2 and −3, (+1/−3) lies 1.44 eV above the valence-band top.", "The study in r²SCAN has these doubts, which the hybrid hasn't tested. With the Fermi level at the valence-band top, Ta on Y's site and a distant vacancy of Ta together cost 3.7 eV less, so there this vacancy may turn into such a pair.", "Another form of this crystal is 4 meV per atom lower, so this one may be unstable to a distortion that this supercell can't hold."]}, "run_times": {"this_property": ["Our DFT code, r²SCAN single point (12 atoms, 75 k-points): 8 s on 4 vCPUs (AMD EPYC).", "Our DFT code, HSE06 single point with band energies (12 atoms, 45 k-points, bands at 4 k-points): 39 s on 16 vCPUs (AMD EPYC).", "Our DFT code, r²SCAN single point with band energies (12 atoms, 147 k-points, bands at 4 k-points): 11 s on 4 vCPUs (AMD EPYC).", "Our DFT code, r²SCAN DFPT Γ-point phonons, permittivity and Born charges with their ground state (12 atoms, 75 k-points, further k-points of its own for the field's response): 18 s on 16 vCPUs (AMD EPYC).", "pydefect, finite-size charge corrections, 81 runs: 2 to 4 s each on 4 vCPUs, summing to 3.0 min.", "Its runs, timed or not, include those on the perfect crystal, and the semilocal search for the defect's structures."]}}